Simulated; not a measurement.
{"material": "amorphous Zn₅₂Sn₄₈ oxide", "family": "amorphous oxide semiconductors", "design": {"base": "Zn", "second": "Sn", "second_percent": 48, "third": null, "third_percent": 0, "fourth": null, "fourth_percent": 0}, "nominal_atomic_percent": {"O": 59.68, "Sn": 19.35, "Zn": 20.97}, "method": "One cell of this glass, which learned potentials quenched from the melt and DFT then relaxed. One cell's values scatter about the glass's. Springs kept the hot anions from pairing. So fast a quench leaves more disorder than a real glass has, and the composition may really crystallise or unmix. VASP then calculated the cells in r²SCAN+rVV10 at one k-point, without spin. A cell counts as relaxed if no force is over 0.15 eV/Å. A learned potential proposes how the ions follow a strain or a field, and directions in which it slides are pinned. That can leave one cell's modulus a fifth too high. The moduli are Voigt's averages, an upper bound. Neighbours are counted within 1.32 times the cation's usual distance to its three nearest anions, and their means are over the cations. The mean bond length averages each kind of bond's median. The formation energy is from the elements' crystals and molecules, whose runs had their own cutoff and k-meshes, with no correction. The electrons' responses are plain r²SCAN's. The spectrum is of independent electrons on a finer mesh, with the empty bands raised by HSE06's shift. Tauc's line is fitted where α is 30,000 to 200,000 per cm, and no gap is given where it ends well below the cells' lowest transitions. The index is at 633 nm, from ε∞ in a finite field, with that spectrum's dispersion.", "check_against_measurements": {"summary": "Against measurements on dense films and bulk glasses of oxides and oxynitrides, this method's mean error, and its root-mean-square error in a change, were: density 1% low and 5% (45 cases); Young's modulus 18% low and 21% (29 cases); index 1% high and 3% (34 cases); dielectric constant κ 3% low and 37% (76 cases); Tauc gap 13% low and 23% (31 cases, and 1 with no value). Over amorphous materials of all sorts, they were 1% high and 2% for 50 bond lengths, and 1% high and 13% for 53 coordination numbers. No formation energy or thermal conductivity was compared.", "properties": {"density": {"bar": "met", "least_change_taken_as_resolved": "12%"}, "Young's modulus": {"bar": "missed, with an error in a change of 21% (23% among films), against a bar of 11% and 64% for predicting no change", "least_change_taken_as_resolved": "26%"}, "refractive index": {"bar": "missed, with an error in a change of 4.1% among films, against a bar of 3.5% and 19% for predicting no change", "least_change_taken_as_resolved": "7%"}, "dielectric constant κ": {"bar": "missed, with an error in a change of 37% (45% among films), against a bar of 15% and 90% for predicting no change", "least_change_taken_as_resolved": "57%"}, "mean bond length": {"bar": "missed, with an error in a change of 2.7% among films, against a bar of 2% and 22% for predicting no change", "least_change_taken_as_resolved": "4%"}, "mean coordination number": {"bar": "missed, with an error in a change of 13% (15% among films), against a bar of 10% and 69% for predicting no change", "least_change_taken_as_resolved": "17%"}}}, "atoms_in_the_cell": {"O": 59, "Sn": 19, "Zn": 21}, "density_g_per_cm3": 6.344, "youngs_modulus_gpa": 125.967, "mean_coordination": 5.2, "mean_bond_length_angstrom": 2.043, "formation_energy_ev_per_atom": -1.707, "bulk_modulus_gpa": 124.868, "shear_modulus_gpa": 47.29, "failures": [], "structure_from_the_learned_potential": {"cubic_cell_side_angstrom": 10.629, "positions_angstrom": {"O": [[4.994, 0.172, 7.889], [3.696, 5.507, 9.111], [4.108, 3.887, 6.894], [7.515, 1.801, 0.245], [3.663, 3.911, 3.881], [5.532, 7.608, 1.745], [9.742, 0.437, 2.606], [1.042, 6.693, 9.873], [1.222, 7.906, 3.46], [8.44, 3.322, 2.372], [5.222, 10.621, 0.43], [4.997, 7.11, 6.473], [9.006, 7.352, 9.301], [7.869, 6.16, 0.874], [0.471, 1.847, 10.526], [2.953, 9.105, 5.715], [7.761, 8.329, 6.703], [3.701, 6.875, 4.087], [2.382, 10.534, 10.327], [2.951, 8.42, 0.936], [0.288, 5.338, 4.702], [0.259, 5.077, 7.874], [7.143, 0.011, 3.343], [8.806, 0.156, 5.89], [6.335, 5.76, 8.297], [8.475, 5.642, 3.602], [8.998, 3.176, 4.846], [9.16, 8.485, 3.772], [5.779, 2.362, 2.807], [6.342, 2.13, 5.4], [10.584, 8.457, 0.819], [4.195, 10.097, 3.25], [3.269, 2.025, 1.252], [5.761, 4.056, 0.258], [5.885, 8.248, 9.223], [0.629, 2.72, 3.306], [0.215, 5.35, 1.593], [2.614, 5.967, 6.335], [6.67, 7.573, 4.423], [3.732, 1.374, 5.215], [9.133, 4.492, 10.083], [0.726, 0.36, 5.414], [1.675, 10.601, 2.548], [1.832, 3.712, 9.392], [6.216, 4.904, 5.409], [0.172, 7.857, 6.229], [8.823, 5.805, 6.412], [5.839, 9.937, 5.516], [2.437, 1.166, 7.888], [9.784, 2.494, 7.564], [2.905, 8.405, 8.494], [3.292, 5.201, 1.423], [7.631, 0.044, 8.678], [7.988, 9.405, 0.631], [6.534, 2.475, 8.053], [1.34, 3.261, 6.134], [4.375, 2.326, 9.273], [5.999, 4.869, 2.806], [0.1, 9.458, 8.694]], "Sn": [[7.682, 3.779, 0.583], [4.435, 7.131, 8.412], [5.446, 0.812, 4.097], [7.074, 3.581, 4.051], [4.768, 2.011, 6.958], [6.965, 6.474, 6.447], [6.075, 1.122, 9.592], [10.132, 4.168, 6.298], [9.896, 6.416, 0.239], [10.093, 4.37, 3.119], [4.198, 5.235, 5.286], [0.055, 9.264, 2.642], [1.537, 8.677, 10.013], [4.447, 3.677, 1.919], [7.707, 9.398, 4.855], [6.964, 6.622, 2.658], [1.9, 7.435, 5.228], [2.438, 1.872, 9.858], [3.434, 10.386, 1.412]], "Zn": [[9.626, 6.868, 4.793], [9.012, 9.492, 9.652], [6.466, 9.491, 7.62], [10.458, 3.316, 9.333], [8.115, 1.473, 7.304], [10.408, 9.731, 6.724], [2.255, 5.285, 10.488], [10.166, 6.858, 7.814], [7.206, 6.776, 9.682], [2.215, 4.508, 7.63], [7.994, 0.422, 1.625], [2.42, 10.569, 4.487], [6.154, 8.921, 0.514], [9.853, 1.278, 4.443], [3.625, 6.997, 2.074], [3.161, 10.041, 7.496], [0.847, 1.572, 6.973], [4.727, 8.455, 4.801], [0.598, 1.559, 1.741], [2.208, 2.86, 4.488], [5.196, 4.183, 8.954]]}}, "structure_relaxed_by_dft": {"cubic_cell_side_angstrom": 10.617, "positions_angstrom": {"O": [[4.978, 0.163, 7.885], [3.683, 5.498, 9.106], [4.107, 3.879, 6.89], [7.51, 1.804, 0.244], [3.675, 3.894, 3.878], [5.515, 7.586, 1.732], [9.728, 0.454, 2.608], [1.037, 6.688, 9.851], [1.237, 7.917, 3.44], [8.44, 3.32, 2.373], [5.22, 0.001, 0.446], [5.001, 7.101, 6.473], [8.99, 7.353, 9.284], [7.864, 6.164, 0.873], [0.462, 1.818, 10.505], [2.94, 9.072, 5.701], [7.76, 8.312, 6.696], [3.698, 6.849, 4.079], [2.393, 10.519, 10.304], [2.944, 8.41, 0.928], [0.307, 5.361, 4.699], [0.259, 5.076, 7.878], [7.134, 0.008, 3.34], [8.79, 0.157, 5.885], [6.337, 5.745, 8.3], [8.485, 5.653, 3.587], [8.993, 3.18, 4.844], [9.16, 8.49, 3.774], [5.776, 2.345, 2.798], [6.332, 2.125, 5.395], [10.575, 8.45, 0.817], [4.193, 10.072, 3.248], [3.262, 2.018, 1.255], [5.751, 4.042, 0.261], [5.862, 8.244, 9.216], [0.64, 2.733, 3.296], [0.227, 5.341, 1.576], [2.622, 5.961, 6.34], [6.664, 7.565, 4.415], [3.716, 1.367, 5.2], [9.13, 4.489, 10.075], [0.72, 0.356, 5.4], [1.674, 10.598, 2.534], [1.828, 3.702, 9.393], [6.217, 4.9, 5.397], [0.174, 7.851, 6.223], [8.816, 5.788, 6.4], [5.828, 9.924, 5.516], [2.449, 1.175, 7.863], [9.771, 2.488, 7.551], [2.885, 8.392, 8.476], [3.292, 5.189, 1.428], [7.619, 0.043, 8.672], [7.987, 9.389, 0.644], [6.519, 2.475, 8.043], [1.338, 3.271, 6.124], [4.367, 2.318, 9.276], [6.011, 4.853, 2.797], [0.102, 9.466, 8.681]], "Sn": [[7.674, 3.78, 0.586], [4.413, 7.126, 8.403], [5.437, 0.806, 4.094], [7.07, 3.568, 4.05], [4.743, 1.995, 6.953], [6.963, 6.455, 6.458], [6.068, 1.121, 9.586], [10.124, 4.17, 6.3], [9.887, 6.415, 0.231], [10.095, 4.382, 3.119], [4.199, 5.219, 5.285], [0.05, 9.269, 2.635], [1.531, 8.674, 9.997], [4.443, 3.662, 1.917], [7.695, 9.385, 4.853], [6.953, 6.616, 2.652], [1.883, 7.399, 5.208], [2.434, 1.863, 9.845], [3.43, 10.374, 1.41]], "Zn": [[9.601, 6.872, 4.795], [8.99, 9.483, 9.633], [6.457, 9.475, 7.61], [10.444, 3.3, 9.324], [8.102, 1.475, 7.287], [10.391, 9.724, 6.716], [2.234, 5.273, 10.495], [10.169, 6.862, 7.814], [7.189, 6.783, 9.683], [2.221, 4.521, 7.646], [7.979, 0.438, 1.623], [2.413, 10.537, 4.473], [6.148, 8.917, 0.527], [9.834, 1.288, 4.44], [3.608, 6.991, 2.071], [3.142, 10.02, 7.467], [0.85, 1.573, 6.951], [4.72, 8.436, 4.8], [0.604, 1.574, 1.738], [2.213, 2.845, 4.486], [5.194, 4.174, 8.936]]}}, "run_times": ["melt and quench on the learned potential PET-MAD-S 1.6 (with VASP's single points, to correct its pressure), 6 runs (99 to 102 atoms): 2,139 to 4,977 s each on 16 vCPUs (AMD EPYC, Intel Xeon).", "r²SCAN+rVV10 relaxation in VASP, 6 runs (99 to 102 atoms): 563 to 3,742 s each on 16 vCPUs (AMD EPYC).", "r²SCAN response to a field in VASP, 4 runs (99 to 102 atoms): 2,096 to 3,259 s each on 16 vCPUs (AMD EPYC).", "r²SCAN+rVV10 force constants in VASP, 4 runs (99 to 102 atoms): 1,756 to 2,452 s each on 16 vCPUs (AMD EPYC, Intel Xeon).", "r²SCAN+rVV10 elastic constants in VASP, 6 runs (99 to 102 atoms): 2,298 to 4,391 s each on 16 vCPUs (AMD EPYC, Intel Xeon).", "HSE06 levels in VASP, 4 runs (99 to 102 atoms): 300 to 455 s each on 16 vCPUs (AMD EPYC).", "r²SCAN optical spectrum in VASP, 4 runs (99 to 102 atoms): 2,202 to 2,781 s each on 16 vCPUs (AMD EPYC, Intel Xeon)."]}